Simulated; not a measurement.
{"formula": "BaLaGa3O7", "space_group": "Cmm2", "property": "dielectric response", "method": {"name": "r²SCAN perturbation theory, at 0 K", "program": "dft", "known_error": "In our tests against measurements, in r²SCAN, electronic permittivities of main-group and closed-shell compounds were typically 4% too high (65 crystals), and static ones under 20 were 4% off (85, mostly measured at room temperature)."}, "notes": ["The indices and the reflectance, at normal incidence, hold well below the gap and above the vibrations, and the polarisability is by Clausius and Mossotti's relation. A single permittivity is a mean over directions, and the single index and the reflectance follow from the mean electronic permittivity. The principal indices are listed lowest first, and the birefringence is their spread.", "Tensors have x along a and y in the plane of a and b, and a Born tensor is that of the atom at its site's listed position, with a row for each direction of the field. An element's sites are numbered in the structure's order.", "The listed frequencies are harmonic, at Γ and transverse, with each degenerate set given once. Stability away from Γ wasn't calculated.", "The static permittivity is for a cell that keeps its shape, so it leaves out any part from a piezoelectric strain.", "The remaining notes are on the crystal's structure and ground state.", "The gap in r²SCAN is typically 20 to 30% too narrow, by our tests."], "values": {"static_permittivity": 11.7, "electronic_permittivity": 3.46, "ionic_permittivity": 8.24, "refractive_index": 1.86, "principal_refractive_indices": [1.842, 1.868, 1.874], "birefringence": 0.032, "reflectance_below_the_gap": 0.091, "electronic_polarisability_Å3_per_formula_unit": 19.5, "static_permittivity_tensor": [[12.6, 0, 0], [0, 12.9, 0], [0, 0, 9.61]], "electronic_permittivity_tensor": [[3.51, 0, 0], [0, 3.39, 0], [0, 0, 3.49]], "born_charges_e": [{"site": "Ba", "mean": 2.68, "tensor": [[2.48, 0, 0], [0, 2.96, -0.21], [0, -0.26, 2.61]]}, {"site": "La", "mean": 4.02, "tensor": [[4.72, 0, 0.02], [0, 3.22, 0], [0.16, 0, 4.12]]}, {"site": "Ga1", "mean": 2.79, "tensor": [[2.84, -0.24, 0], [-0.19, 3.21, 0], [0, 0, 2.3]]}, {"site": "Ga2", "mean": 2.65, "tensor": [[2.69, 0, 0.17], [0, 2.48, 0], [0.02, 0, 2.77]]}, {"site": "Ga3", "mean": 2.59, "tensor": [[2.61, 0, 0], [0, 2.39, -0.16], [0, 0.09, 2.78]]}, {"site": "O1", "mean": -2.14, "tensor": [[-2.86, 0, 0], [0, -1.62, 0], [0, 0, -1.95]]}, {"site": "O2", "mean": -2.23, "tensor": [[-1.98, 0, 0], [0, -2.35, 0], [0, 0, -2.36]]}, {"site": "O3", "mean": -2.19, "tensor": [[-2.51, 0, -0.44], [0, -1.55, 0], [-0.52, 0, -2.5]]}, {"site": "O4", "mean": -2.16, "tensor": [[-2.03, 0, 0], [0, -2.08, 0.24], [0, 0.28, -2.38]]}, {"site": "O5", "mean": -2.01, "tensor": [[-2.33, 0.3, 0.21], [0.3, -1.86, 0.06], [0.25, -0.04, -1.82]]}, {"site": "O6", "mean": -2.09, "tensor": [[-1.86, -0.1, 0.19], [-0.06, -2.46, -0.34], [0.21, -0.36, -1.95]]}], "infrared_active_frequencies_cm-1": [55, 74, 94, 98, 101, 104, 114, 120, 120, 133, 143, 155, 165, 165, 170, 173, 177, 189, 208, 213, 215, 221, 227, 234, 244, 245, 265, 274, 297, 303, 305, 308, 338, 385, 422, 423, 437, 470, 471, 481, 494, 500, 509, 516, 595, 628, 641, 642, 645, 656, 678, 683, 699, 752, 766, 812], "permittivity_that_each_adds": [0.03, 0.03, 1.08, 0.0, 0.49, 0.16, 0.0, 0.02, 0.28, 0.15, 0.9, 0.0, 0.01, 0.03, 0.01, 0.05, 0.06, 0.35, 0.35, 0.05, 0.12, 0.01, 0.04, 0.01, 1.03, 0.0, 0.0, 1.06, 0.03, 0.09, 0.0, 0.63, 0.0, 0.0, 0.03, 0.01, 0.04, 0.11, 0.0, 0.01, 0.04, 0.01, 0.02, 0.31, 0.14, 0.0, 0.1, 0.13, 0.09, 0.05, 0.01, 0.03, 0.01, 0.0, 0.0, 0.02], "other_optical_frequencies_cm-1": [53, 83, 135, 150, 160, 204, 241, 274, 292, 479, 490, 637, 735], "highest_polar_longitudinal_frequency_cm-1": 824}, "structure": {"cell": {"a": 11.473, "b": 11.628, "c": 5.42}, "sites": [["Ba", "4e", 0, 0.1625, 0], ["La", "4d", 0.3384, 0, 0.0168], ["Ga", "4c", 0.25, 0.25, 0.498], ["Ga", "4d", 0.1488, 0, 0.4743], ["Ga", "4e", 0, 0.3609, 0.5368], ["O", "2a", 0, 0, 0.3565], ["O", "2b", 0, 0.5, 0.7061], ["O", "4d", 0.1596, 0, 0.8051], ["O", "4e", 0, 0.3748, 0.2037], ["O", "8f", 0.1274, 0.2955, 0.6927], ["O", "8f", 0.2166, 0.123, 0.3021]], "relaxed_in": "r²SCAN", "starting_structure": "a calculated one from the Alexandria database"}, "ground_state": {"method": "r²SCAN", "program": "dft", "energy_above_hull_meV_per_atom": 0, "magnetic_order": "none"}, "notes_on_the_results": {"notes": ["Of the 8.24 that the ions add to the mean permittivity, 1.08 comes from the vibration at 94 cm⁻¹ (kinetic energy 32% La, 32% Ga and 27% O), 1.06 from that at 274 cm⁻¹ (87% O and 11% Ga) and 1.03 from that at 244 cm⁻¹ (88% O and 11% Ga). The polar vibrations' mean frequency, weighted by what each adds and taken over inverse squares, is 158 cm⁻¹. That leaves out those under 94 cm⁻¹, which together add only 0.07.", "The lowest optical vibration's kinetic energy is 62% La and 21% Ba, and the highest one's 93% O."]}, "run_times": {"this_property": ["r²SCAN DFPT Γ-point phonons, permittivity and Born charges with their ground state (24 atoms, 24 k-points, further k-points of its own for the field's response): 6.0 min on 4 vCPUs (Intel Xeon Platinum 8488C)."]}}